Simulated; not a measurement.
{"formula": "K2Zn3(SeO3)4", "space_group": "C2/c", "property": "phonon spectrum", "method": {"name": "harmonic phonons by finite displacements in r²SCAN", "program": "The DFT code for the forces and phonopy 4.13 for the interpolation, with our own scripts for the force constants and sums", "known_error": "In our tests of r²SCAN on insulators without moments, the highest optical frequency at Γ, without any longitudinal shift, was typically 1.3% from the measured one (91 crystals) and the entropy at 298 K 1.2% (62), with nine in ten within about 6 and 4%, but one soft polar mode was 30% too low."}, "notes": ["The force constants are from frozen waves at 6 distinct wavevectors, on a superlattice that is at least 14 Å across.", "The LO–TO splitting is from Born charges and ε∞ found by perturbation theory with r²SCAN.", "The optical frequencies at Γ are without the shift of the longitudinal modes.", "The sums over the modes are given whether or not the crystal survives to each temperature, and leave out anharmonicity and thermal expansion.", "An instability between the calculated wavevectors could be missed, as could a weak one to a uniform strain.", "The Debye temperature is that of a Debye spectrum with the same mean frequency, and can lie far from the usual one, which rests on the sound waves.", "Wavevectors q are in the reciprocal axes of the conventional cell.", "The remaining notes are on the crystal's structure and ground state.", "The gap in r²SCAN is typically 20 to 30% too narrow, by our tests."], "caution": "Some of these results are doubtful; see the notes after them.", "values": {"has_imaginary_modes": false, "highest_frequency_cm-1": 828, "optical_frequencies_at_gamma_cm-1": [45, 47, 48, 54, 55, 60, 60, 69, 76, 77, 77, 79, 80, 86, 88, 90, 91, 93, 99, 101, 102, 105, 106, 111, 111, 112, 116, 116, 117, 118, 119, 124, 125, 125, 128, 130, 130, 135, 142, 144, 144, 148, 149, 151, 151, 156, 157, 158, 159, 167, 175, 182, 184, 184, 194, 194, 195, 217, 221, 250, 255, 258, 271, 272, 273, 280, 280, 310, 312, 313, 316, 316, 321, 325, 331, 363, 364, 364, 368, 370, 373, 384, 385, 436, 442, 450, 451, 454, 456, 456, 457, 471, 472, 492, 495, 509, 514, 518, 521, 692, 701, 705, 708, 718, 725, 726, 730, 735, 740, 741, 767, 780, 780, 785, 789, 804, 809, 811, 813, 819, 819, 824, 825], "highest_longitudinal_frequency_at_gamma_cm-1": 826, "frequencies_at_zone_boundary_cm-1": {"q = (0, 0, 1/2)": [24, 24, 26, 26, 46, 46, 57, 57, 64, 64, 68, 68, 74, 74, 81, 81, 88, 88, 90, 90, 96, 96, 100, 100, 106, 106, 109, 109, 112, 112, 118, 118, 119, 119, 125, 125, 129, 129, 130, 130, 140, 140, 146, 146, 150, 150, 150, 150, 155, 155, 163, 163, 177, 177, 183, 183, 193, 193, 195, 195, 219, 219, 251, 251, 267, 267, 272, 272, 280, 280, 311, 311, 314, 314, 318, 318, 329, 329, 364, 364, 368, 368, 373, 373, 385, 385, 440, 440, 451, 451, 456, 456, 457, 457, 472, 472, 494, 494, 516, 516, 520, 520, 694, 694, 715, 715, 724, 724, 732, 732, 739, 739, 774, 774, 778, 778, 791, 791, 809, 809, 813, 813, 818, 818, 825, 825], "q = (1, 0, 0)": [27, 35, 46, 46, 54, 54, 55, 60, 61, 66, 71, 72, 74, 76, 77, 83, 86, 86, 87, 89, 96, 100, 100, 100, 101, 101, 103, 103, 111, 113, 116, 117, 117, 120, 122, 129, 130, 134, 135, 142, 142, 142, 145, 149, 149, 150, 152, 153, 158, 158, 159, 160, 166, 167, 180, 184, 184, 188, 195, 196, 213, 217, 251, 255, 257, 263, 267, 274, 284, 284, 308, 311, 315, 316, 316, 326, 326, 334, 359, 364, 365, 368, 368, 375, 387, 390, 439, 444, 449, 454, 454, 454, 456, 457, 472, 474, 500, 500, 511, 517, 524, 524, 695, 699, 701, 716, 716, 720, 722, 724, 728, 741, 746, 761, 776, 788, 789, 797, 803, 812, 816, 818, 820, 821, 825, 827], "q = (1, 0, 1/2)": [33, 33, 48, 48, 56, 56, 59, 59, 63, 63, 69, 69, 74, 74, 79, 79, 86, 86, 87, 87, 94, 94, 100, 100, 102, 102, 109, 109, 111, 111, 115, 115, 118, 118, 128, 128, 132, 132, 134, 134, 141, 141, 144, 144, 151, 151, 156, 156, 159, 159, 163, 163, 164, 164, 183, 183, 185, 185, 195, 195, 215, 215, 251, 251, 262, 262, 270, 270, 284, 284, 310, 310, 314, 314, 320, 320, 331, 331, 361, 361, 367, 367, 371, 371, 389, 389, 442, 442, 452, 452, 454, 454, 456, 456, 473, 473, 500, 500, 513, 513, 526, 526, 695, 695, 707, 707, 721, 721, 723, 723, 740, 740, 747, 747, 785, 785, 791, 791, 807, 807, 818, 818, 820, 820, 826, 826], "q = (1/2, 1/2, 0)": [34, 38, 45, 47, 48, 54, 55, 60, 62, 62, 67, 68, 75, 77, 78, 81, 84, 90, 90, 90, 95, 98, 99, 101, 105, 105, 107, 109, 109, 113, 114, 116, 122, 125, 126, 128, 129, 133, 133, 135, 137, 141, 142, 143, 145, 148, 149, 151, 152, 156, 160, 162, 162, 172, 182, 182, 185, 190, 193, 206, 217, 220, 250, 257, 260, 267, 267, 278, 280, 282, 310, 311, 314, 317, 318, 322, 332, 336, 361, 366, 368, 369, 372, 375, 384, 385, 438, 444, 450, 452, 453, 454, 459, 459, 474, 476, 498, 502, 511, 513, 514, 522, 693, 698, 708, 710, 716, 723, 727, 730, 738, 738, 762, 766, 777, 778, 796, 802, 803, 810, 815, 815, 820, 824, 824, 826], "q = (1/2, 1/2, 1/2)": [40, 41, 46, 47, 49, 50, 54, 59, 63, 64, 66, 72, 76, 77, 79, 80, 81, 84, 87, 89, 96, 99, 100, 103, 106, 106, 108, 109, 110, 110, 114, 115, 118, 122, 125, 128, 132, 132, 135, 138, 139, 140, 142, 144, 145, 147, 150, 151, 154, 154, 160, 160, 166, 171, 180, 182, 186, 189, 199, 200, 218, 219, 254, 256, 259, 260, 273, 276, 281, 282, 311, 312, 314, 315, 320, 320, 334, 335, 362, 367, 368, 370, 370, 373, 384, 386, 440, 441, 452, 452, 454, 456, 456, 459, 474, 476, 499, 501, 510, 514, 514, 523, 693, 695, 707, 714, 718, 718, 728, 731, 738, 739, 764, 767, 770, 784, 792, 802, 803, 811, 814, 817, 821, 821, 823, 828]}, "dispersion_cm-1": {"(ζ, 0, 0)": {"ζ = 0": [0, 0, 0, 45, 47, 48, 55, 55, 60, 61, 69, 76, 77, 77, 80, 80, 86, 88, "…", 813, 819, 824, 825, 826], "ζ = 1/2*": [7, 26, 42, 45, 45, 47, 55, 57, 60, 60, 70, 73, 76, 76, 81, "…", 816, 818, 823, 825, 826], "ζ = 1": [27, 35, 46, 46, 54, 54, 55, 60, 61, 66, 71, 72, 74, 76, 77, "…", 818, 820, 821, 825, 827]}, "(0, ζ, 0)": {"ζ = 0": [0, 0, 0, 45, 47, 48, 54, 55, 60, 60, 69, 76, 77, 77, 79, 80, 86, 90, "…", 819, 819, 821, 824, 825], "ζ = 1/2*": [24, 36, 44, 50, 51, 57, 58, 58, 62, 63, 65, 72, 74, 75, 80, "…", 819, 821, 821, 823, 827], "ζ = 1": [27, 35, 46, 46, 54, 54, 55, 60, 61, 66, 71, 72, 74, 76, 77, "…", 818, 820, 821, 825, 827]}, "(0, 0, ζ)": {"ζ = 0": [0, 0, 0, 45, 47, 48, 54, 55, 60, 60, 69, 76, 77, 77, 79, 80, 86, 88, "…", 813, 819, 819, 824, 825], "ζ = 1/4*": [12, 12, 24, 37, 39, 49, 59, 59, 62, 62, 67, 69, 76, 78, 79, "…", 813, 819, 819, 824, 825], "ζ = 1/2": [24, 24, 26, 26, 46, 46, 57, 57, 64, 64, 68, 68, 74, 74, 81, 81, 88, 88, 90, 90, 96, 96, 100, 100, 106, 106, 109, 109, 112, 112, "…", 791, 791, 809, 809, 813, 813, 818, 818, 825, 825]}}, "density_of_states": {"bin_width_cm-1": 50, "percent_of_modes": [4, 14, 18, 10, 2, 6, 6, 6, 2, 7, 4, 0, 0, 2, 7, 4, 7]}, "mean_frequency_cm-1": 325, "mean_frequency_by_element_cm-1": {"K": 122, "Zn": 174, "Se": 254, "O": 421}, "debye_temperature_of_the_mean_frequency_K": 624, "widest_gap_cm-1": 159, "branch_groups": [{"branches": 60, "range_cm-1": [0, 207], "kinetic_energy_percent": {"O": 35, "Se": 25, "Zn": 21, "K": 20}}, {"branches": 2, "range_cm-1": [213, 221], "kinetic_energy_percent": {"Zn": 56, "O": 27, "Se": 16}}, {"branches": 8, "range_cm-1": [249, 284], "kinetic_energy_percent": {"O": 53, "Se": 25, "Zn": 22}}, {"branches": 8, "range_cm-1": [308, 339], "kinetic_energy_percent": {"O": 66, "Se": 19, "Zn": 15}}, {"branches": 6, "range_cm-1": [359, 375], "kinetic_energy_percent": {"O": 84}}, {"branches": 2, "range_cm-1": [384, 395], "kinetic_energy_percent": {"O": 84}}, {"branches": 8, "range_cm-1": [436, 459], "kinetic_energy_percent": {"O": 92}}, {"branches": 8, "range_cm-1": [470, 533], "kinetic_energy_percent": {"O": 83, "Se": 13}}, {"branches": 24, "range_cm-1": [692, 828], "kinetic_energy_percent": {"O": 85, "Se": 14}}], "zero_point_energy_meV_per_atom": 60.5, "vibrational_free_energy_meV_per_atom": {"50 K": 60, "100 K": 57, "200 K": 42, "298 K": 20, "600 K": -86, "1000 K": -281}, "vibrational_entropy_J_per_K_mol_atoms": {"50 K": 3.2, "100 K": 8.9, "200 K": 18.3, "298 K": 25.5, "600 K": 40.6, "1000 K": 52.8}, "isochoric_heat_capacity_J_per_K_mol_atoms": {"50 K": 5.6, "100 K": 10.8, "200 K": 16.5, "298 K": 19.6, "600 K": 23.2, "1000 K": 24.2}, "isochoric_specific_heat_at_298_K_J_per_g_K": 0.526, "mean_on_site_force_constant_N_per_m": {"K": 38, "Zn": 166, "Se": 560, "O": 228}, "rms_displacement_along_one_axis_at_298_K_Å": null, "rms_displacement_along_one_axis_at_0_K_Å": null, "rms_displacement_by_axis_at_298_K_Å": null}, "structure": {"cell": {"a": 11.438, "b": 8.662, "c": 13.706, "beta": 93.16}, "sites": [["K", "8f", 0.2115, 0.01, 0.4812], ["Zn", "4e", 0, 0.005, 0.25], ["Zn", "8f", 0.0264, 0.3484, 0.3989], ["Se", "8f", 0.0204, 0.3025, 0.6308], ["Se", "8f", 0.1975, 0.216, 0.2208], ["O", "8f", 0.0645, 0.1452, 0.8549], ["O", "8f", 0.082, 0.4363, 0.9073], ["O", "8f", 0.0872, 0.2669, 0.5246], ["O", "8f", 0.1131, 0.2021, 0.3215], ["O", "8f", 0.1353, 0.3629, 0.1526], ["O", "8f", 0.1386, 0.0569, 0.166]], "relaxed_in": "r²SCAN", "starting_structure": "a calculated one from the Materials Project"}, "ground_state": {"method": "r²SCAN", "program": "dft", "energy_above_hull_meV_per_atom": 0, "magnetic_order": "none"}, "notes_on_the_results": {"notes": ["No mode is imaginary at the wavevectors that were calculated. Between them the interpolation dips to 6i cm⁻¹ in a few modes, which is probably its own error. Calculated directly at q = (1/3, 0, 0), where it gave 6i, the lowest mode is 11 cm⁻¹.", "The zone's boundary is listed only where a wave doubles the cell. The softest mode there has 41% of its kinetic energy on Se, 25% on Zn and 25% on O.", "The displacements are unsettled and may be far off, and the sums at 50 to 200 K are less sure than the rest, since they rest on the longest waves, which the interpolation makes too soft.", "The dispersion's lines are in the reciprocal axes of the conventional cell, and run from Γ up to the wave that doubles the primitive cell. A point with * is interpolated, which is least sure for the lowest branches, and can make a real mode imaginary. At ζ = 0 the longitudinal modes have their shift for that direction. Here the interpolation may well make the lowest modes too soft. Only the lowest and the highest modes are listed, and … stands for the rest."]}, "run_times": {"this_property": ["r²SCAN single point, 320 runs: from 10 s (42 atoms, 24 k-points) to 4.3 min (252 atoms, 4 k-points) on 16 vCPUs, summing to 4.9 h.", "r²SCAN DFPT permittivity and Born charges with their ground state (42 atoms, 16 k-points, further k-points of its own for the field's response): 73 s on 16 vCPUs (Intel Xeon).", "phonopy, phonon spectrum and thermal properties from given force constants (42 atoms): 36 s on 4 vCPUs (Intel Xeon).", "phonopy, phonon density of states from given force constants (42 atoms): 4 s on 4 vCPUs (Intel Xeon).", "phonopy, phonon dispersion from given force constants (42 atoms): 2 s on 4 vCPUs (Intel Xeon).", "Together these used 78 vCPU-hours."]}}